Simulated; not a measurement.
{"formula": "Y2CoRu3", "space_group": "R-3m", "property": "magnetic moments under pressure", "method": {"name": "r²SCAN, from cells of slightly less and more volume with the shape and atoms relaxed, at 0 K", "program": "dft", "known_error": "In our tests of r²SCAN on three strongly magnetic metals, the net moment's fall with pressure was within 12% of the measured one in two of them, but three times too small in YFe₂, and in 29 crystals whose d ln m/d ln V was 1 or more, another meta-GGA found no magnetic order in half, and typically differed by a factor of two in the rest."}, "notes": ["The remaining notes are on the crystal's structure and ground state.", "r²SCAN puts the magnetic metals Cr, Fe and Co too low in energy beside many of their compounds, so one that has been made can seem unstable, most of all where that element is among its competing phases.", "r²SCAN can give a metal moments that are too large, or that the real one lacks, and can choose the wrong order."], "values": {"log_moment_slope_with_log_volume": 2.35, "hydrostatic_bulk_modulus_GPa": 154}, "structure": {"cell": {"a": 5.273, "c": 12.816}, "sites": [["Y", "6c", 0, 0, 0.3756], ["Co", "3a", 0, 0, 0], ["Ru", "9d", 0.5, 0, 0.5]], "relaxed_in": "r²SCAN", "starting_structure": "a calculated one from the Materials Project"}, "ground_state": {"method": "r²SCAN", "program": "dft", "energy_above_hull_meV_per_atom": 12, "magnetic_order": "ferromagnetic"}, "notes_on_the_results": {"notes": ["With 2% less and more volume (steps of 0.02 in ln V), and the shape and atoms relaxed, in the same magnetic order, the pressure changes by +3.22 and −2.93 GPa, which is a bulk modulus of 154 GPa. Each 1% of volume changes a by 0.30% and c by 0.40%.", "The integral of the spin density's size, which is 0.46 μB per atom, changes by −4.51% when squeezed and by +4.91% when stretched, so d ln m/d ln V is 2.35. The net moment changes by +0.030 and −0.042 μB per formula unit."]}, "run_times": {"this_property": ["r²SCAN relaxation in a fixed cell, 5 runs (6 atoms, 1,024 k-points, spin-polarised): from 11 s (1 step) to 16 s (3 steps) on 16 vCPUs (AMD EPYC), summing to 67 s."]}}